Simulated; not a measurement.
{"case": "As in place of Ge at the interface of NiGe(101) on Ge(111)", "method": "The results below are calculated by density functional theory, and not measured. Each follows the name of its functional. The learned potential PET-MAD relaxed 273 starting structures. From its lowest, undistorted sites and displacements of the best, r²SCAN in our DFT code (PAW, 500 eV, Gaussian smearing of 0.1 eV) relaxed 33 to 0.02 eV/Å on a shifted 3×3 k-mesh, and gave the listed sites' values on 6×5. The slab has a dipole correction. Its two ends are held, at the distance that PET-MAD's relaxation or else the clean cell gave, unless r²SCAN's stress across it was over 0.3 GPa and so reset that. HSE06, also in our DFT code, ran on the whole cell at r²SCAN's structures. Its value is its difference from r²SCAN on 2×2, added to r²SCAN's. Taking that on 2×2 with another shift instead moves the energies and shifts that are given by up to 0.07 eV. For 4 of HSE06's sites our DFT code warned that a state with a gap or unpaired electrons might lie lower, which wasn't pursued. Band edges are the bulk crystal's in the same functional, placed in the cell by the potential at its atoms. For the lower density, only each region's lowest site, and any undistorted rival of a distorted one, were relaxed again by r²SCAN in a wider cell, with spin where they had it and values on 3×3. The meshes leave a change of under about 0.03 eV between the densities unresolved. A site has spin only where a moment is given. Nothing has spin–orbit coupling.", "check_against_measurements": "This method failed its check against measurements: r²SCAN missed 14 segregation and partition energies at silicides and germanides by 0.46 eV (root mean square), against 0.28 eV for guessing zero, though nearly all of those rest on one study each and about half weren't at equilibrium. Its shifts at the lowest site missed 22 measured changes in the effective barrier, mostly at unknown densities of dopant, by 0.26 eV, against 0.29 eV for guessing no change, and had the right sign for only 11 of the 15 that were 0.1 eV or more. No measurement tested the segregation energy from the semiconductor's interior, which site is lowest, the barriers themselves, or any value in HSE06 or at the lower density.", "numerical_checks": "In 24 cases at contacts, r²SCAN single points in VASP came within 0.08 eV of our DFT code's for one segregation energy each and any shift, and a finer k-mesh moved those by up to 0.04 eV. A longer search found no lower site for that energy but for a form of Se in Si that only a dense sheet can take. A slab thinner by a fifth moved four dopants' energies at one contact by up to 0.07 eV from the semiconductor's interior and 0.13 eV from the metal's.", "limits": "This is one ordered interface at 0 K, with one dopant atom in each cell. It has no steps, dislocations, vacancies, clusters or second phases, which can dominate a real sample, and nothing tests whether so much of the dopant would dissolve.", "interface": "Calculated figures here are r²SCAN's, unless another method is named. NiGe (MnP type, space group Pnma, with a = 5.31, b = 3.45 and c = 5.80 Å before straining) is laid with its (101) face on Ge(111), and its [1 0 −1] direction along the semiconductor's [1 0 −1]. The semiconductor has r²SCAN's own lattice, and the contact is strained to fit it, by +2.0% along that direction and +0.7% across it. That leaves it under a mean tension of 2.8 GPa, which a relaxed film lacks. That stress lowers a dopant's energy inside the contact by about 0.09 eV for each 5 Å³ that it adds, and does the opposite for one that shrinks the crystal. This orientation was picked because it fits a small cell, and needn't be the one in which a real film grows. The Ge ends in a plane of 4 Ge. The next plane has 4 Ge, and the one over it 4 Ni and 2 Ge. At the interface, 3 Ge lie off the contact's own sites, and are counted with it. The bonds from the semiconductor to the contact, up to 1.2 times the sum of the covalent radii, are 4 Ge–Ge of 2.43 to 2.53 Å. The slab has 30 Å of the semiconductor under 16 Å of the contact. The contact's far face is held on the strained crystal's sites, and is bare. Hydrogen closes every bond of the semiconductor's far face. The learned potential PET-MAD searched over where each crystal ends and how the two lie, with single atoms of Ni and Ge added or removed, and r²SCAN relaxed 10 of its lowest structures. The lowest of those was taken. Short anneals with that potential then found no lower arrangement of the same atoms, and in r²SCAN another is only 0.17 eV higher. The search may have missed a lower structure, and kept only abrupt ones, so any mixing or further reaction of the two crystals is left out. The structure wasn't compared with a measured one.", "definitions": "The segregation energy is that of the cell with As on the lowest site found at the interface, less that with it on the lowest found in one side's interior, both in place of Ge. It is negative where the dopant prefers the interface, which reaches from about 4.8 Å under the boundary to 3.7 Å over it. The boundary is the height at which Ge, below, meets NiGe. The energies in sites count from that lowest site at the interface. Every cell is neutral and has one dopant, so in an interior too the dopants form a sheet. Its carriers can pass to the other side, 1 to 2 nm away, so that reference isn't a bulk crystal's at a set Fermi level. The shift is the doped cell's barrier for electrons less the clean cell's, from the electrostatic potential at the deep atoms of each side, so that it includes any band bending in the first 1 to 2 nm. The barrier for holes changes by as much the other way. A barrier lies between the Fermi level and a band edge of bulk Ge, and is negative where the Fermi level is in that band. As was also tried in place of Ni or as an interstitial, with DFT only where the potential put that near the lowest. Sites that replace different atoms are compared at the chemical potentials that the crystals Ge and NiGe set.", "warnings": ["HSE06 had a coarse k-mesh here, on which other contacts' shifts were up to about 0.1 eV off.", "Some of these results are doubtful; see the notes after them."], "dopant_density_in_1e14_per_cm2": 1.79, "segregation_energy_eV": {"from the interior of Ge": {"r2SCAN": -1.31, "HSE06": -1.37}, "from the interior of NiGe": {"r2SCAN": -0.58, "HSE06": -0.64}}, "electron_barrier_shift_eV": {"r2SCAN": 0.02, "HSE06": 0.04}, "lowest_site_at_the_interface": {"relaxed_in": "r2SCAN", "place": "the first atomic layer of NiGe", "sort": "in place of Ge", "height_over_the_boundary_A": 0.9, "neighbours": "1 Ni at 2.29 Å and 3 Ge at 2.42 to 2.53 Å", "replaces_atom": 87, "moved_off_that_site_A": 0.5, "largest_move_of_another_atom_A": 0.8}, "partition_energy_eV": {"inside NiGe less inside Ge": {"r2SCAN": -0.73, "HSE06": -0.73}}, "barriers_eV": {"r2SCAN": {"clean": {"for electrons": 0.25, "for holes": 0.11}, "doped": {"for electrons": 0.27, "for holes": 0.09}}, "HSE06": {"clean": {"for electrons": 0.46, "for holes": 0.29}, "doped": {"for electrons": 0.5, "for holes": 0.25}}}, "at_a_lower_density_in_r2SCAN": {"dopant_density_in_1e14_per_cm2": 0.9, "segregation_energy_eV": {"from the interior of Ge": -1.13, "from the interior of NiGe": -0.5}, "electron_barrier_shift_eV": 0.1, "neighbours_at_the_interface": "1 Ni at 2.29 Å and 3 Ge at 2.42 to 2.53 Å"}, "sites": [{"relaxed_in": "r2SCAN", "place": "the interior of Ge", "sort": "in place of Ge", "height_over_the_boundary_A": -15.1, "neighbours": "4 Ge at 2.51 to 2.53 Å", "replaces_atom": 33, "counts_as_the_interface": false, "energy_eV": {"r2SCAN": 1.31, "HSE06": 1.37}, "raises_the_upper_ends_levels_against_the_lowers_by_eV": {"r2SCAN": 0.57}}, {"relaxed_in": "r2SCAN", "place": "the sixth atomic layer of Ge", "sort": "in place of Ge", "height_over_the_boundary_A": -8.6, "neighbours": "4 Ge at 2.50 to 2.52 Å", "replaces_atom": 49, "counts_as_the_interface": false, "energy_eV": {"r2SCAN": 1.21}, "raises_the_upper_ends_levels_against_the_lowers_by_eV": {"r2SCAN": 0.51}}, {"relaxed_in": "r2SCAN", "place": "the third atomic layer of Ge", "sort": "in place of Ge", "height_over_the_boundary_A": -4.6, "neighbours": "4 Ge at 2.49 to 2.51 Å", "replaces_atom": 52, "counts_as_the_interface": true, "energy_eV": {"r2SCAN": 1.03, "HSE06": 1.07}, "electron_barrier_shift_eV": {"r2SCAN": -0.46, "HSE06": -0.58}}, {"relaxed_in": "r2SCAN", "place": "the first atomic layer of Ge", "sort": "in place of Ge", "height_over_the_boundary_A": -1.3, "neighbours": "4 Ge at 2.49 to 2.53 Å", "replaces_atom": 81, "counts_as_the_interface": true, "energy_eV": {"r2SCAN": 0.75}, "electron_barrier_shift_eV": {"r2SCAN": -0.35}}, {"relaxed_in": "r2SCAN", "place": "the first atomic layer of NiGe", "sort": "in place of Ge", "height_over_the_boundary_A": 0.9, "neighbours": "1 Ni at 2.30 Å and 3 Ge at 2.43 to 2.54 Å", "replaces_atom": 87, "moved_off_that_site_A": 0.5, "largest_move_of_another_atom_A": 0.8, "counts_as_the_interface": true, "energy_eV": {"r2SCAN": 0.02, "HSE06": 0.03}, "electron_barrier_shift_eV": {"r2SCAN": 0.02, "HSE06": 0.05}}, {"relaxed_in": "r2SCAN", "place": "the first atomic layer of NiGe", "sort": "in place of Ge", "height_over_the_boundary_A": 0.9, "neighbours": "1 Ni at 2.29 Å and 3 Ge at 2.42 to 2.53 Å", "replaces_atom": 87, "moved_off_that_site_A": 0.5, "largest_move_of_another_atom_A": 0.8, "counts_as_the_interface": true, "energy_eV": {"r2SCAN": 0.0, "HSE06": 0.0}, "electron_barrier_shift_eV": {"r2SCAN": 0.02, "HSE06": 0.04}}, {"relaxed_in": "r2SCAN", "place": "the first atomic layer of NiGe", "sort": "in place of Ge", "height_over_the_boundary_A": 1.1, "neighbours": "2 Ni at 2.39 Å and 2 Ge at 2.45 to 2.46 Å", "replaces_atom": 82, "counts_as_the_interface": true, "energy_eV": {"r2SCAN": 0.31}, "electron_barrier_shift_eV": {"r2SCAN": -0.13}}, {"relaxed_in": "r2SCAN", "place": "the second atomic layer of NiGe", "sort": "in place of Ge", "height_over_the_boundary_A": 2.8, "neighbours": "4 Ni at 2.33 to 2.42 Å and 1 Ge at 2.53 Å", "replaces_atom": 94, "counts_as_the_interface": true, "energy_eV": {"r2SCAN": 0.65}, "electron_barrier_shift_eV": {"r2SCAN": -0.01}}, {"relaxed_in": "r2SCAN", "place": "the interior of NiGe", "sort": "in place of Ge", "height_over_the_boundary_A": 8.2, "neighbours": "6 Ni at 2.28 to 2.51 Å", "replaces_atom": 116, "counts_as_the_interface": false, "energy_eV": {"r2SCAN": 0.58, "HSE06": 0.64}}, {"relaxed_in": "r2SCAN", "place": "the interior of NiGe", "sort": "in place of Ge", "height_over_the_boundary_A": 8.8, "neighbours": "6 Ni at 2.32 to 2.43 Å", "replaces_atom": 115, "counts_as_the_interface": false, "energy_eV": {"r2SCAN": 0.6}}], "change_in_an_electrons_potential_energy": {"about": "In r²SCAN, with the dopant on that lowest site: the median over the other atoms in slices of 4 Å, against the deep atoms of Ge.", "height_over_the_boundary_A": [-30, -26, -21, -18, -15, -10, -6, -2, 2, 6, 10, 14, 17], "eV": [0.0, 0.0, 0.0, 0.0, 0.0, 0.0, 0.01, 0.02, 0.06, 0.0, -0.02, -0.02, -0.02]}, "structures": {"about": "Cartesian positions in Å, both relaxed in r²SCAN. The doped one has the lowest site at the interface, and began from PET-MAD's relaxed structure. Atoms count from 1.", "cell": [[0.0, 6.9508, 0.0], [-8.0261, 0.0, 0.0], [0.0, 0.0, 62.732]], "boundary_z": 39.51, "held_atoms": [1, 2, 7, 8, 13, 14, 19, 20, 25, 26, 27, 28, 125, 126, 127, 128, 129, 130, 131, 132, 145, 146, 147, 148, 149, 150, 151, 152], "clean": ["Ge -0.006 2.322 8.041", "Ge -6.026 3.480 8.822", "Ge -6.026 3.482 11.270", "Ge -4.020 4.640 12.090", "Ge -4.020 4.641 14.545", "Ge -2.014 5.799 15.365", "Ge -2.013 5.797 8.042", "Ge -0.006 0.005 8.822", "Ge -0.007 0.007 11.270", "Ge -6.026 1.164 12.090", "Ge -6.027 1.165 14.545", "Ge -4.020 2.323 15.365", "Ge -4.019 2.322 8.041", "Ge -2.013 3.480 8.822", "Ge -2.013 3.482 11.270", "Ge -0.007 4.640 12.090", "Ge -0.007 4.641 14.545", "Ge -6.027 5.799 15.365", "Ge -6.026 5.797 8.043", "Ge -4.019 0.005 8.822", "Ge -4.020 0.007 11.270", "Ge -2.013 1.164 12.090", "Ge -2.014 1.165 14.545", "Ge -0.007 2.323 15.365", "H -0.006 2.323 6.500", "H -2.013 5.798 6.501", "H -4.019 2.323 6.500", "H -6.025 5.798 6.502", "Ge -2.014 5.800 17.823", "Ge -0.008 0.007 18.643", "Ge -0.009 0.008 21.101", "Ge -6.028 1.166 21.921", "Ge -6.029 1.167 24.379", "Ge -4.024 2.325 25.202", "Ge -4.026 2.326 27.661", "Ge -2.019 3.484 28.479", "Ge -2.022 3.485 30.938", "Ge -0.024 4.648 31.765", "Ge -0.035 4.649 34.227", "Ge -6.049 5.809 35.017", "Ge -4.021 2.324 17.822", "Ge -2.015 3.482 18.642", "Ge -2.015 3.483 21.100", "Ge -0.008 4.640 21.918", "Ge -0.008 4.641 24.375", "Ge -6.029 5.799 25.196", "Ge -6.030 5.801 27.653", "Ge -4.020 6.952 28.466", "Ge -4.017 6.949 30.920", "Ge -2.023 1.163 31.747", "Ge -2.025 1.165 34.204", "Ge -8.017 2.300 34.956", "Ge -6.027 5.800 17.823", "Ge -4.021 0.007 18.643", "Ge -4.021 0.008 21.102", "Ge -2.015 1.166 21.922", "Ge -2.016 1.168 24.381", "Ge -0.009 2.325 25.202", "Ge -0.009 2.327 27.662", "Ge -6.031 3.489 28.486", "Ge -6.033 3.493 30.948", "Ge -4.021 4.641 31.777", "Ge -4.027 4.644 34.248", "Ge -2.035 5.823 35.089", "Ge -0.008 2.324 17.822", "Ge -6.027 3.482 18.642", "Ge -6.027 3.483 21.099", "Ge -4.021 4.640 21.920", "Ge -4.022 4.642 24.378", "Ge -2.013 5.799 25.195", "Ge -2.012 5.799 27.651", "Ge -0.009 0.008 28.477", "Ge -0.008 0.012 30.936", "Ge -6.013 1.166 31.733", "Ge -6.000 1.164 34.180", "Ge -4.014 2.322 35.071", "Ge -6.078 5.811 37.467", "Ge -4.112 6.954 38.382", "Ge -7.964 0.063 40.927", "Ge -7.977 2.307 37.386", "Ge -6.030 3.505 38.293", "Ge -6.641 3.555 40.667", "Ge -2.027 5.845 37.581", "Ge -8.029 0.047 38.395", "Ge -4.671 0.061 40.806", "Ge -4.017 2.326 37.555", "Ge -1.082 3.547 40.487", "Ni -2.275 0.048 42.205", "Ni -6.304 1.597 42.041", "Ni -5.006 1.842 44.483", "Ni -0.967 0.069 44.593", "Ge -3.334 0.061 44.388", "Ge -0.701 1.762 42.848", "Ge -3.906 1.905 42.314", "Ge -6.565 0.069 43.839", "Ni -6.703 0.063 46.106", "Ni -2.711 1.747 46.065", "Ge -5.125 1.802 46.818", "Ge -0.359 1.810 46.152", "Ni -2.264 3.545 42.375", "Ni -6.302 5.488 42.055", "Ni -5.013 5.233 44.486", "Ni -0.892 3.533 44.528", "Ge -3.278 3.539 44.563", "Ge -0.687 5.313 42.870", "Ge -3.919 5.167 42.320", "Ge -6.562 3.535 43.627", "Ni -6.707 3.538 46.000", "Ni -2.712 5.328 46.067", "Ge -5.127 5.274 46.819", "Ge -0.361 5.267 46.146", "Ge -1.939 3.469 38.216", "Ni -1.386 1.806 48.410", "Ni -5.403 0.063 48.461", "Ge -7.751 0.062 48.330", "Ge -2.991 0.062 47.696", "Ni -3.100 0.062 49.995", "Ni -7.123 1.804 49.917", "Ni -5.828 1.801 52.296", "Ni -1.772 0.061 52.331", "Ge -4.134 0.062 52.246", "Ge -1.509 1.803 50.728", "Ge -4.775 1.804 50.064", "Ge -7.402 0.062 51.544", "Ni -7.453 0.061 53.860", "Ni -3.458 1.799 53.819", "Ni -2.141 1.799 56.191", "Ni -6.135 0.061 56.232", "Ge -0.462 0.061 56.109", "Ge -5.868 1.799 54.613", "Ge -1.105 1.799 53.941", "Ge -3.726 0.061 55.438", "Ni -1.385 5.270 48.410", "Ni -5.388 3.538 48.443", "Ge -7.731 3.538 48.306", "Ge -2.971 3.538 47.657", "Ni -3.096 3.537 49.983", "Ni -7.122 5.270 49.917", "Ni -5.828 5.273 52.295", "Ni -1.773 3.537 52.336", "Ge -4.132 3.537 52.239", "Ge -1.509 5.271 50.727", "Ge -4.775 5.271 50.064", "Ge -7.409 3.537 51.545", "Ni -7.453 3.537 53.860", "Ni -3.458 5.274 53.819", "Ni -2.141 5.274 56.191", "Ni -6.135 3.537 56.232", "Ge -0.462 3.537 56.109", "Ge -5.868 5.274 54.613", "Ge -1.105 5.274 53.941", "Ge -3.726 3.537 55.438"], "doped": ["Ge -0.006 2.322 7.969", "Ge -6.026 3.480 8.750", "Ge -6.038 3.491 11.198", "Ge -4.033 4.650 12.018", "Ge -4.043 4.659 14.474", "Ge -2.038 5.818 15.294", "Ge -2.013 5.797 7.971", "Ge -0.006 0.005 8.750", "Ge -0.018 0.016 11.198", "Ge -6.039 1.175 12.018", "Ge -6.049 1.184 14.474", "Ge -4.044 2.342 15.294", "Ge -4.019 2.322 7.969", "Ge -2.012 3.480 8.750", "Ge -2.025 3.491 11.198", "Ge -0.020 4.650 12.018", "Ge -0.030 4.659 14.474", "Ge -6.051 5.818 15.295", "Ge -6.026 5.797 7.971", "Ge -4.019 0.005 8.750", "Ge -4.031 0.016 11.198", "Ge -2.026 1.175 12.018", "Ge -2.036 1.184 14.474", "Ge -0.031 2.343 15.294", "H -0.006 2.323 6.428", "H -2.013 5.798 6.430", "H -4.019 2.323 6.428", "H -6.025 5.798 6.430", "Ge -2.048 5.827 17.752", "Ge -0.043 0.035 18.573", "Ge -0.054 0.045 21.031", "Ge -6.075 1.204 21.852", "Ge -6.086 1.213 24.310", "Ge -4.082 2.372 25.134", "Ge -4.094 2.381 27.594", "Ge -2.088 3.540 28.412", "Ge -2.102 3.549 30.873", "Ge -0.106 4.723 31.692", "Ge -0.131 4.742 34.152", "Ge -6.142 5.881 34.966", "Ge -4.055 2.351 17.751", "Ge -2.050 3.510 18.572", "Ge -2.060 3.519 21.029", "Ge -0.055 4.678 21.847", "Ge -0.064 4.687 24.304", "Ge -6.088 5.846 25.126", "Ge -6.098 5.855 27.584", "Ge -4.088 7.006 28.395", "Ge -4.094 7.008 30.848", "Ge -2.106 1.226 31.679", "Ge -2.117 1.236 34.138", "Ge -8.099 2.388 34.835", "Ge -6.061 5.827 17.752", "Ge -4.056 0.035 18.573", "Ge -4.067 0.045 21.032", "Ge -2.062 1.204 21.853", "Ge -2.072 1.214 24.312", "Ge -0.067 2.374 25.132", "Ge -0.078 2.385 27.592", "Ge -6.100 3.545 28.419", "Ge -6.113 3.557 30.883", "Ge -4.103 4.704 31.714", "Ge -4.122 4.713 34.188", "Ge -2.139 5.898 35.037", "Ge -0.042 2.352 17.751", "Ge -6.062 3.510 18.571", "Ge -6.072 3.519 21.029", "Ge -4.068 4.678 21.851", "Ge -4.078 4.687 24.309", "Ge -2.071 5.845 25.125", "Ge -2.078 5.853 27.582", "Ge -0.078 0.067 28.406", "Ge -0.086 0.082 30.863", "Ge -6.086 1.227 31.662", "Ge -6.077 1.231 34.110", "Ge -4.102 2.393 35.023", "Ge -6.157 5.879 37.425", "Ge -4.220 7.029 38.397", "Ge -8.445 0.804 40.663", "Ge -8.061 2.384 37.245", "Ge -6.140 3.563 38.236", "Ge -6.743 3.601 40.632", "Ge -2.146 5.930 37.539", "Ge -8.127 0.144 38.265", "Ge -4.985 0.054 40.799", "Ge -4.107 2.390 37.519", "As -1.184 3.195 40.357", "Ni -2.241 0.047 42.219", "Ni -6.397 1.643 42.028", "Ni -5.008 1.805 44.481", "Ni -0.977 -0.011 44.633", "Ge -3.330 0.053 44.387", "Ge -0.712 1.749 43.071", "Ge -3.923 1.860 42.280", "Ge -6.591 0.036 43.791", "Ni -6.680 0.066 46.089", "Ni -2.708 1.758 46.063", "Ge -5.106 1.791 46.820", "Ge -0.362 1.800 46.142", "Ni -2.242 3.542 42.357", "Ni -6.237 5.326 42.151", "Ni -4.999 5.244 44.509", "Ni -0.904 3.610 44.544", "Ge -3.290 3.532 44.508", "Ge -0.617 5.328 42.749", "Ge -3.877 5.205 42.305", "Ge -6.544 3.508 43.672", "Ni -6.693 3.504 46.022", "Ni -2.700 5.303 46.046", "Ge -5.113 5.264 46.822", "Ge -0.329 5.256 46.180", "Ge -2.005 3.549 38.110", "Ni -1.380 1.798 48.411", "Ni -5.389 0.050 48.462", "Ge -7.735 0.056 48.325", "Ge -2.974 0.051 47.680", "Ni -3.088 0.059 49.985", "Ni -7.114 1.796 49.919", "Ni -5.819 1.797 52.296", "Ni -1.769 0.059 52.333", "Ge -4.127 0.059 52.245", "Ge -1.501 1.797 50.729", "Ge -4.765 1.797 50.063", "Ge -7.395 0.058 51.546", "Ni -7.453 0.061 53.860", "Ni -3.458 1.799 53.819", "Ni -2.141 1.799 56.191", "Ni -6.135 0.061 56.232", "Ge -0.462 0.061 56.109", "Ge -5.868 1.799 54.613", "Ge -1.105 1.799 53.941", "Ge -3.726 0.061 55.438", "Ni -1.376 5.265 48.412", "Ni -5.376 3.531 48.448", "Ge -7.721 3.530 48.315", "Ge -2.961 3.534 47.657", "Ni -3.082 3.532 49.981", "Ni -7.108 5.267 49.923", "Ni -5.819 5.271 52.294", "Ni -1.767 3.535 52.335", "Ge -4.124 3.535 52.241", "Ge -1.499 5.271 50.730", "Ge -4.761 5.266 50.064", "Ge -7.399 3.532 51.547", "Ni -7.453 3.537 53.860", "Ni -3.458 5.274 53.819", "Ni -2.141 5.274 56.191", "Ni -6.135 3.537 56.232", "Ge -0.462 3.537 56.109", "Ge -5.868 5.274 54.613", "Ge -1.105 5.274 53.941", "Ge -3.726 3.537 55.438"]}, "notes_on_the_results": {"warnings": ["On some of the other sites r²SCAN's Fermi level reaches a band edge, which limits their shifts.", "In r²SCAN the segregation energy from Ge changes by +0.18 eV at the lower density, so the main value isn't a lone dopant's."]}, "run_times": ["r²SCAN relaxation in our DFT code, 37 runs (152 to 153 atoms): 492 to 1,025 s each on 16 vCPUs (AMD EPYC).", "search of the dopant's sites with the learned potential PET-MAD (152 atoms): 554 s on 16 vCPUs (Intel Xeon).", "r²SCAN single point in our DFT code, 14 runs (2 to 152 atoms): 5 to 219 s each on 16 vCPUs (AMD EPYC).", "r²SCAN single point in our DFT code, 19 runs (152 to 304 atoms): 209 to 502 s each on 32 vCPUs (AMD EPYC).", "HSE06 single point in our DFT code, 12 runs (152 atoms): 239 to 495 s each on 32 vCPUs (AMD EPYC).", "r²SCAN relaxation in our DFT code, 5 runs (304 atoms): 774 to 1,119 s each on 32 vCPUs (AMD EPYC).", "r²SCAN band edges of a bulk crystal in our DFT code, 2 runs (2 atoms): 6 to 7 s each on 16 vCPUs (AMD EPYC).", "HSE06 band edges of a bulk crystal in our DFT code (2 atoms): 9 s on 16 vCPUs (AMD EPYC)."]}